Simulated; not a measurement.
{"formula": "TiO2", "space_group": "I4_1/amd", "property": "point defect", "of": {"defect": "interstitial Au"}, "method": {"name": "HSE06 supercell at one k-point, with the atoms relaxed from where r²SCAN left them after a search in PBEsol, and corrected for its size, with r²SCAN's changes of energy in a larger supercell of 144 atoms", "program": "VASP 6.6.1, with our DFT code for the band gap and the permittivities, and pydefect 0.10.1 for the correction", "known_error": "Twelve levels of V to Ni in five semiconductors, none an oxide or halide, lay 0.2 eV too near the valence band on average and up to 0.75; those tests had no larger supercell, no relaxation in the hybrid and no 4d or 5d guest. This method failed a later check on impurities of many sorts, though it would have passed without the cases in Ge. It missed 11 of 52 measured levels, and we allowed at most a fifth. With each missed one put at a band edge, it was off by 17% of the gap on average, and a guess of mid-gap by 24%. That leaves out 54 more, which it hadn't settled or hadn't been run for. Of the 33 in hosts other than Ge it missed 2, and was off by 9%, against that guess's 24%."}, "notes": ["Charges from +3 to +1 were calculated, in a supercell of 72 atoms whose images lie 9.6 Å apart. There, at one mean-value k-point, away from Γ, VASP relaxed ten defect structures with PBEsol, and then, with r²SCAN, the best at each charge that the defect held. A relaxation stops, often at its first step in the second functional, once it is predicted to gain under 4 meV more in the first or 8 meV in the second, and that gain is counted. One that runs out of steps may have up to 50 meV left. The size correction (after Kumagai and Oba) uses a static permittivity of 27 to 57 by axis.", "Where Au has a partly filled d or f shell, its levels are less sure, since its starting structures and spins come from semilocal functionals, and a hybrid too can misplace such a shell.", "No charge more positive than +3 was calculated, though it may reach one, so a level may be missing. Each charge's spin was chosen at a k-point that splits degenerate levels, and in PBEsol unless another came close there, so a higher one may be the true one. Only its likeliest places were calculated, so a lower one may have been missed. Only the nearest neighbours are listed, so longer bonds may be left out.", "In such a compound of Ti, HSE06's gap may be too wide as well as too narrow, and the levels' depths err with it.", "Spin–orbit coupling is left out, though it is strong in the 5d shell of Au, so any level or spin that involves that shell is less sure.", "The remaining notes are on the crystal's structure and ground state.", "The gap in r²SCAN is typically 20 to 30% too narrow, by our tests."], "caution": "Some of these results are doubtful; see the notes after them.", "values": {"host_band_gap_eV": 3.67, "stable_charges": null, "transition_levels": [{"charges": "+3/+1", "above_valence_band_eV": 2.52, "below_conduction_band_eV": 1.14}, {"charges": "+1/0", "above_valence_band_eV": null, "below_conduction_band_eV": null}]}, "structure": {"origin_choice": 2, "cell": {"a": 3.778, "c": 9.583}, "sites": [["Ti", "4a", 0, 0.75, 0.125], ["O", "8e", 0, 0.25, 0.0823]], "relaxed_in": "r²SCAN", "starting_structure": "a measured one from the Crystallography Open Database"}, "ground_state": {"method": "r²SCAN", "program": "our DFT code", "energy_above_hull_meV_per_atom": 0, "magnetic_order": "none"}, "notes_on_the_results": {"notes": ["VASP then relaxed the perfect cell and three of the defect's structures in HSE06, on the same lattice. The perfect cell's atoms moved by up to 0.01 Å, which gained 0.03 eV, and the defect's structures were given the same moves beforehand. The valence-band top is the perfect cell's highest level, moved by r²SCAN's step from its k-point to the true top. The gap of 3.67 eV is HSE06's by our DFT code on r²SCAN's structure, plus the 0.03 eV by which relaxing widened it at the cell's k-point.", "The study in r²SCAN has these doubts. No charge more negative than +1 was calculated. The defect may rearrange again to take more carriers, so which of those are stable isn't known. The hybrid started only from its structures, so a level beside a charge of 0 isn't settled here either.", "With r²SCAN, VASP also relaxed the states that are stable or nearly so in a larger supercell, of 144 atoms whose images lie 12.2 Å apart, and corrected them likewise. That changed their energies by +0.02 eV at +3, −0.01 eV at +2 and −0.01 eV at +1. HSE06 wasn't run in that cell, and its energies at those charges are given the same changes.", "As the Fermi level rises through the gap, the defect's charge seems to go from +3 to +1, then 0. (+3/+1) lies 2.52 eV above the valence-band top and 1.14 eV below the conduction-band bottom. It takes more than one electron at once, but there the charge +2 lies 0.10 eV higher, so near that a negative U isn't shown. (+1/0) isn't settled: at a charge of 0, its electron might trap itself in so polar a crystal, and no distortion that would trap it was calculated. It isn't known whether the defect can turn negative.", "Counting from the valence-band top, the study from r²SCAN's energies, in HSE06's gap of 3.64 eV on r²SCAN's structure, has (+3/+1) at 2.36 eV; (+1/0) not settled. Not all of that study's levels are settled.", "At a charge of +3, it has 4 O at 1.98 Å. At a charge of +1, it has 4 O at 2.03 to 2.44 Å.", "The defect's own relaxation in HSE06 gained 0.03 eV at +3, 0.01 eV at +2 and 0.01 eV at +1.", "The following capture's numbers are only for information, and aren't settled, since one of its two states isn't counted as stable. At a charge of +1 the defect can capture a hole from the valence-band top, which frees 2.43 eV. The atoms then move, by 4.0 amu^½ Å in mass-weighted distance, and give 1.11 eV to phonons, so the emission peaks at 1.32 eV. Of that relaxation, 0.31 eV is the correction for the cell's size, mostly for the ions' polarisation beyond it. The motion and its forces are only those within the cell. By the forces that set off that motion, the phonons' mean energy is 53 meV, and so the Huang–Rhys factor is 21. That makes the band 0.57 eV wide at half its height in the cold, and 0.65 eV at 300 K. The two states' parabolas cross 0.39 eV up, which is the classical barrier to capture without light. Any error in HSE06's gap passes into these energies. This capture is at the level (+2/+1), 2.43 eV above the valence-band top and 1.24 eV below the conduction-band bottom. That isn't among the levels above, since the state at a charge of +2 misses being stable by 0.10 eV where it comes nearest. In that state, with one unpaired electron and 45% of the atoms' spin on one Au, it has 4 O at 2.10 Å.", "This defect has no settled list of stable charges in HSE06, so the functionals aren't compared on those, or on whether it has donor or acceptor levels. The one level that can be compared is (+3/+1): r²SCAN and HSE06 put it 65% and 69% of the way up their gaps, and differ by 4% of the gap. Levels that aren't settled in HSE06 are left out of this comparison, and the functionals may differ more on those. These results aren't independent: the hybrid starts from r²SCAN's structures and spins and tries no other charge, and r²SCAN takes HSE06's band edges. The defect wasn't calculated in DD-RSH-CAM.", "Across a series of dopants between the atoms in this crystal, r²SCAN, HSE06 and DD-RSH-CAM mostly agree on the trend of the levels that all three give as values. Among 14 dopants, 55 pairs of those levels have the same charges and lie at least 5% of the gap apart in some functional, and all three put 48 of these pairs in the same order. That leaves out any level that one of them doesn't settle, on which they may agree less. On whether a dopant can turn positive, negative, both or neither anywhere in the gap, they agree for 9 of the 9 whose stable charges all three give."]}, "run_times": {"this_property": ["Our DFT code, r²SCAN single point (6 atoms, 147 k-points): 3 s on 4 vCPUs (AMD EPYC).", "Our DFT code, HSE06 single point with band energies (6 atoms, 147 k-points, bands at 5 k-points): 23 s on 16 vCPUs (AMD EPYC).", "Our DFT code, r²SCAN single point with band energies (6 atoms, 243 k-points, bands at 4 k-points): 7 s on 4 vCPUs (AMD EPYC).", "Our DFT code, r²SCAN DFPT Γ-point phonons, permittivity and Born charges with their ground state (6 atoms, 200 k-points, further k-points of its own for the field's response): 23 s on 4 vCPUs (Intel Xeon).", "pydefect, finite-size charge corrections, 21 runs: 2 to 3 s each on 4 vCPUs (AMD EPYC), summing to 50 s.", "Its runs, timed or not, include those on the perfect crystal, and the semilocal search for the defect's structures."]}}